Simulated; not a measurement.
{"formula": "Pb2ZrTiO6", "space_group": "P4mm", "property": "shifts of the vibrations at Γ with pressure", "method": {"name": "harmonic modes at Γ, from force constants by perturbation theory in r²SCAN, in cells with 2% less and more volume, with the shape and atoms relaxed", "program": "The DFT code, with our own scripts for the modes and their slopes", "known_error": "In our tests on 14 insulators without moments, half of 62 measured slopes, all under 10 cm⁻¹ per GPa, were met within 0.4, and nine in ten within 1.1."}, "notes": ["A Grüneisen parameter is −d ln ν/d ln V, and a slope is that times the frequency over the bulk modulus, both at zero pressure and 0 K.", "Under 50 cm⁻¹ neither a Grüneisen parameter nor a slope counts as a value, since a small error in the forces can change them much.", "In our tests, two codes' Grüneisen parameters differed by up to 0.15 for lines above 170 cm⁻¹, and mostly by up to 0.4 for those from 90 to 150, and none under 90 was compared. For a line near 90 cm⁻¹ that pressure softens fast, they were −5.9 and −4.4.", "Polar modes are taken at their transverse frequencies.", "The vibrations are calculated without spin–orbit coupling, which can shift them with such heavy atoms.", "The remaining notes are on the crystal's structure and ground state.", "The gap in r²SCAN is typically 20 to 30% too narrow, by our tests.", "With spin–orbit coupling a gap in r²SCAN is usually too narrow, so it needn't be nearer the real one than the gap without."], "values": {"highest_mode_slope_cm-1_per_GPa": 6.2, "highest_mode_gruneisen_parameter": 0.77, "least_gruneisen_parameter_of_modes_from_50_cm-1": null, "modes": [{"frequency_cm-1": 44, "symmetry": "E", "allowed_in": "Raman and infrared", "gruneisen_parameter": null, "slope_cm-1_per_GPa": null, "kinetic_energy_and_motion": "Pb 93%"}, {"frequency_cm-1": 52, "symmetry": "E", "allowed_in": "Raman and infrared", "gruneisen_parameter": -2.8, "slope_cm-1_per_GPa": -1.5, "kinetic_energy_and_motion": "O 47%, Pb 34%"}, {"frequency_cm-1": 79, "symmetry": "B1", "allowed_in": "Raman", "gruneisen_parameter": -0.5, "slope_cm-1_per_GPa": -0.4, "kinetic_energy_and_motion": "Pb 100%"}, {"frequency_cm-1": 83, "symmetry": "A2", "allowed_in": "neither Raman nor infrared", "gruneisen_parameter": -8.3, "slope_cm-1_per_GPa": -7.2, "kinetic_energy_and_motion": "O 100%; turns TiO₅ groups"}, {"frequency_cm-1": 153, "symmetry": "A1", "allowed_in": "Raman and infrared", "gruneisen_parameter": -0.7, "slope_cm-1_per_GPa": -1.1, "kinetic_energy_and_motion": "Pb 36%, Zr 33%, O 24%"}, {"frequency_cm-1": 193, "symmetry": "E", "allowed_in": "Raman and infrared", "gruneisen_parameter": 1.93, "slope_cm-1_per_GPa": 3.9, "kinetic_energy_and_motion": "O 88%"}, {"frequency_cm-1": 194, "symmetry": "A1", "allowed_in": "Raman and infrared", "gruneisen_parameter": -1.31, "slope_cm-1_per_GPa": -2.6, "kinetic_energy_and_motion": "Zr 43%, Ti 30%, O 27%"}, {"frequency_cm-1": 221, "symmetry": "E", "allowed_in": "Raman and infrared", "gruneisen_parameter": -1.0, "slope_cm-1_per_GPa": -2.3, "kinetic_energy_and_motion": "Zr 44%, O 42%"}, {"frequency_cm-1": 248, "symmetry": "E", "allowed_in": "Raman and infrared", "gruneisen_parameter": -0.26, "slope_cm-1_per_GPa": -0.7, "kinetic_energy_and_motion": "O 99%"}, {"frequency_cm-1": 279, "symmetry": "B2", "allowed_in": "Raman", "gruneisen_parameter": -0.23, "slope_cm-1_per_GPa": -0.7, "kinetic_energy_and_motion": "O 100%; bends TiO₅ groups"}, {"frequency_cm-1": 292, "symmetry": "E", "allowed_in": "Raman and infrared", "gruneisen_parameter": 0.32, "slope_cm-1_per_GPa": 1.0, "kinetic_energy_and_motion": "O 93%; bends TiO₅ groups"}, {"frequency_cm-1": 355, "symmetry": "A1", "allowed_in": "Raman and infrared", "gruneisen_parameter": -0.73, "slope_cm-1_per_GPa": -2.7, "kinetic_energy_and_motion": "O 62%, Ti 34%; bends TiO₅ groups"}, {"frequency_cm-1": 376, "symmetry": "E", "allowed_in": "Raman and infrared", "gruneisen_parameter": 0.57, "slope_cm-1_per_GPa": 2.2, "kinetic_energy_and_motion": "Ti 62%, Zr 18%, O 16%"}, {"frequency_cm-1": 449, "symmetry": "B1", "allowed_in": "Raman", "gruneisen_parameter": -0.01, "slope_cm-1_per_GPa": 0.0, "kinetic_energy_and_motion": "O 100%; bends TiO₅ groups"}, {"frequency_cm-1": 505, "symmetry": "B2", "allowed_in": "Raman", "gruneisen_parameter": 2.05, "slope_cm-1_per_GPa": 10.8, "kinetic_energy_and_motion": "O 100%; stretches Ti–O antisymmetrically"}, {"frequency_cm-1": 521, "symmetry": "E", "allowed_in": "Raman and infrared", "gruneisen_parameter": 1.26, "slope_cm-1_per_GPa": 6.9, "kinetic_energy_and_motion": "O 97%; stretches Ti–O antisymmetrically"}, {"frequency_cm-1": 535, "symmetry": "A1", "allowed_in": "Raman and infrared", "gruneisen_parameter": null, "slope_cm-1_per_GPa": null, "kinetic_energy_and_motion": "O 94%; stretches Zr–O"}, {"frequency_cm-1": 712, "symmetry": "A1", "allowed_in": "Raman and infrared", "gruneisen_parameter": -0.8, "slope_cm-1_per_GPa": -5.9, "kinetic_energy_and_motion": "O 79%, Ti 21%; stretches Ti–O antisymmetrically"}, {"frequency_cm-1": 769, "symmetry": "A1", "allowed_in": "Raman and infrared", "gruneisen_parameter": 0.77, "slope_cm-1_per_GPa": 6.2, "kinetic_energy_and_motion": "O 99%; stretches Ti–O symmetrically"}], "bulk_modulus_GPa": 96, "percent_change_of_axes_for_1_percent_of_volume": {"a": 0.09, "c": 0.82}}, "measured": ["Measured on PbZr0.5Ti0.5O3 (alloy): bulk modulus 76 GPa (ceramic, sample possibly porous)."], "structure": {"cell": {"a": 5.646, "c": 4.324}, "sites": [["Pb", "2c", 0.5, 0, 0], ["Zr", "1a", 0, 0, 0.4384], ["Ti", "1b", 0.5, 0.5, 0.4486], ["O", "1a", 0, 0, 0.8948], ["O", "1b", 0.5, 0.5, 0.8516], ["O", "4d", 0.2584, 0.2584, 0.3537]], "relaxed_in": "r²SCAN", "starting_structure": "a calculated one from the Materials Project"}, "ground_state": {"method": "r²SCAN", "program": "dft", "energy_above_hull_meV_per_atom": 21, "magnetic_order": "none"}, "notes_on_the_results": {"notes": ["The line at 535 cm⁻¹ moves too unevenly on the two sides to have a single slope. Squeezing and stretching give Grüneisen parameters of 1.15 and 0.08. Any other figure for such a line is the mean of the two sides', and counts as no value.", "A separate calculation of its harmonic spectrum, by frozen waves, found no imaginary mode at its own wavevectors."]}, "run_times": {"this_property": ["r²SCAN relaxation in a fixed cell, 5 runs (10 atoms, 300 k-points): from 17 s to 37 s (both of those: 5 steps) on 4 vCPUs, summing to 2.2 min.", "r²SCAN relaxation in a fixed cell, 2 runs (10 atoms, 300 k-points): 6 s (3 steps) and 12 s (4 steps) on 16 vCPUs (AMD EPYC).", "r²SCAN DFPT Γ-point phonons with their ground state, 3 runs (10 atoms, 72 k-points): 16 to 17 s each on 16 vCPUs (AMD EPYC), summing to 49 s.", "Together these used 27 vCPU-minutes."]}}